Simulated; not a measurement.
{"formula": "La2Mg15Ag2", "space_group": "R-3m", "property": "relaxed structure and formation energy", "method": {"name": "r²SCAN", "program": "dft", "known_error": "On alloys and other crystals with few anions or none in our tests, it missed measured formation enthalpies by 0.05 eV per atom and volumes by 1.5% on average. Its competing phases and elements may have used any of our builds. Put on one zero, their energies agreed within 0.13 meV per atom in nine of ten, but about one magnetic run in fifty ended in another state."}, "notes": ["A learned potential took the relaxation's first steps, and DFT finished it. No distortion of lower symmetry was looked for, except any that an order of spins or orbitals brings, so the crystal may be unstable against one.", "The hull is built from a list of measured and predicted phases of these elements, in the same method. Most of those were relaxed by a learned potential and then loosely by DFT, which in a few left the potential's cell as it was.", "In our tests the cohesive energies of 22 transition metals missed by 0.4 eV per atom on average, and a compound carries its elements' errors in proportion.", "The states at the Fermi level are averaged over about 0.1 eV.", "A label such as Mg1 counts that element's sites, in the structure's order.", "The formation energy is relative to double hcp La, hcp Mg and fcc Ag.", "Our list of phases has no other structure of this formula, so none was compared."], "structure": {"cell": {"a": 10.191, "c": 15.085}, "sites": [["La", "6c", 0, 0, 0.3306], ["Mg", "9d", 0.5, 0, 0.5], ["Mg", "18f", 0.2932, 0, 0], ["Mg", "18h", 0.1661, 0.8339, 0.4861], ["Ag", "6c", 0, 0, 0.0991]], "relaxed_in": "r²SCAN", "before_relaxation": {"source": "a calculated one from the Alexandria database", "space_group": "R-3m", "cell": {"a": 10.203, "c": 15.163}, "sites": [["La", "6c", 0, 0, 0.3297], ["Mg", "9d", 0.5, 0, 0.5], ["Mg", "18f", 0.2954, 0, 0], ["Mg", "18h", 0.1655, 0.8345, 0.4858], ["Ag", "6c", 0, 0, 0.1002]]}}, "values": {"formation_energy_eV_per_atom": -0.08, "energy_above_hull_meV_per_atom": 53, "cohesive_energy_eV_per_atom": 2.15, "band_gap_eV": 0.0, "states_at_fermi_level_per_eV_per_atom": 0.52, "unenhanced_sommerfeld_coefficient_mJ_per_K2_per_mol_of_atoms": 1.21, "density_g_per_cm3": 3.15, "volume_Å3_per_atom": 23.8, "magnetic_order": "none", "dimensions_of_bonding": 3, "is_polar": false, "nearest_neighbours_Å": {"Mg–Mg": 2.95, "Ag–Ag": 2.99, "La–Ag": 3.49}, "neighbours": {"La": "1 Ag at 3.49 Å and 18 Mg at 3.62 to 4.03 Å", "Mg1": "8 Mg at 2.95 Å, 2 Ag at 3.11 Å and 2 La at 3.84 Å [icosahedron]", "Mg2": "8 Mg at 2.95 to 3.13 Å, 2 Ag at 3.34 Å and 2 La at 3.62 Å [distorted icosahedron]", "Mg3": "8 Mg at 2.95 to 3.13 Å, 1 Ag at 3.20 Å and 3 La (1 at 3.72, 1 at 3.75 and 1 at 4.03 Å)", "Ag": "1 Ag at 2.99 Å, 12 Mg (3 at 3.11, 3 at 3.20 and 6 at 3.34 Å) and 1 La at 3.49 Å"}, "lowest_mixture_of_other_formulas": [{"formula": "LaMg9Ag2", "space_group": "I4_1/amd", "share_of_atoms": 0.632, "formation_energy_eV_per_atom": -0.148, "structure_is_from": "Alexandria"}, {"formula": "La2Mg17", "space_group": "P6_3/mmc", "share_of_atoms": 0.273, "formation_energy_eV_per_atom": -0.093, "structure_is_from": "the Materials Project"}, {"formula": "LaMg3", "space_group": "Fm-3m", "share_of_atoms": 0.096, "formation_energy_eV_per_atom": -0.152, "structure_is_from": "the Materials Project"}], "energy_above_that_mixture_meV_per_atom": 53}, "notes_on_the_results": {"notes": ["No moments survive from a start with parallel spins."]}, "run_times": {"relaxation_and_ground_state": ["The learned potential PET-MAD, first guess at the structure, which DFT may not use (19 atoms): 10 s on 4 vCPUs (Intel Xeon).", "r²SCAN single point, 2 runs (19 atoms): 11 s (80 k-points, light settings) and 15 s (3×3×3 k-mesh, spin-polarised) on 4 vCPUs.", "r²SCAN single point, 2 runs (19 atoms): 9 s (80 k-points, spin-polarised, light settings) and 10 s (200 k-points) on 16 vCPUs (AMD EPYC).", "r²SCAN relaxation (19 atoms, 108 k-points, 5 steps): 12 s on 16 vCPUs (AMD EPYC).", "r²SCAN single point with band energies (19 atoms, 108 k-points, bands at 101 k-points): 18 s on 16 vCPUs (AMD EPYC).", "Together these used 15 vCPU-minutes."]}}